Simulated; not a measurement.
{"material": "amorphous SiO₂/largely crystalline HfO₂ with an oxide layer of 50% Ba and 50% In", "family": "dipole layers between amorphous silica and largely crystalline hafnia", "design": {"dopant": "In", "codopant": "Ba", "share": 50}, "added_cations_1e14_per_cm2": {"Ba": 3.63, "In": 3.63}, "method": "Learned potentials made this structure. NEP89 quenched the two films, and PET-MAD relaxed them, and then, with every mass set to 25 u, melted the middle of the stack at 5000 K, held it at 3200 K for 4.5 ps, cooled it to 1400 K in 9 ps and then to 100 K, and relaxed it. r²SCAN at 500 eV (PAW, Γ point, dipole correction) then relaxed it for up to 12 steps, towards 0.12 eV/Å. Atoms tagged 0 stayed where the potentials put them, and those tagged 2 moved as one body. The undoped stacks' and crystalline oxides' values were calculated beforehand in the DFT code, with the same PAW files. A threshold shift is the vacuum step of a blank, which is the same stack with a layer of HfO₂, less this stack's.", "check_against_measurements": "This method missed its check: for six elements, differences between mean shifts were 0.32 V off, where 0.25 was allowed and predicting no change gives 0.44. That supports a large change's direction, and not its size. The other quantities are unchecked. No measured shift was compared for Ba. No measured shift was compared for In.", "limits": "There is no silicon channel, gate metal or fixed charge, and the layer was put at the interface by hand. The potentials have no explicit long-range electrostatics. PET-MAD's energies favour large dipoles more than r²SCAN's do, so it probably exaggerates differences between layers. The slab's free faces can set its gap. The melt's height is fixed by an assumed volume for each oxide, which the added thickness mostly repeats.", "note": "This is one small glass. Its step scatters from glass to glass by 0.6 to 1.2 V, depending on the layer, so only the mean of many is a prediction. A state's shares are as the DFT code divides it among the atoms, and another division would give other shares.", "zero_of_the_shifts": "The blank only adds HfO₂ to HfO₂, which should shift nothing, yet its vacuum step lies 0.26 ± 0.05 V from that of the stack with no layer, for an unknown cause. So the zero of these shifts is unsure by about that much, and those from the blank were mostly more negative than the measured ones.", "threshold_shift_of_all_cells_V": {"mean": -0.942, "standard_error": 0.076, "cells": 127, "mean_from_the_stack_with_no_layer": -0.672}, "r2SCAN": {"vacuum_step_hafnia_less_silica_eV": -0.198, "slab_gap_eV": 3.327, "highest_filled_state_shares": {"O": 0.92, "Si": 0.0, "Hf": 0.07, "In": 0.01, "Ba": 0.0}, "lowest_empty_state_shares": {"O": 0.58, "Si": 0.04, "Hf": 0.06, "In": 0.3, "Ba": 0.03}, "threshold_shift_V": -1.477, "largest_force_left_eV_per_angstrom": 0.079, "dopants": {"Ba": {"effective_coordination_number": 5.49, "oxygen_bond_angstrom": 2.698, "share_of_its_oxygens_on_Si": 0.65, "share_of_its_oxygens_on_Hf": 0.39}, "In": {"effective_coordination_number": 4.64, "oxygen_bond_angstrom": 2.127, "share_of_its_oxygens_on_Si": 0.18, "share_of_its_oxygens_on_Hf": 0.76}}, "Si_O_Si_bridges": 43, "oxygens_on_one_Si": 10, "O_O_bonds": 0}, "structure_from_the_learned_potentials": {"cell_angstrom": [10.5, 10.5, 30.0], "elements": "O O O Si O O O Si Si Si O O O O Si O O O O O O O O O O Si Si O O O Si Si O Si O O Si O O O Si Si Si O Si O O Si O O O O O O O O Si O Si O O Si Si O Si O Si Si O Si O O O Hf O O Hf O O Hf O O O Hf O O Hf Hf Hf O O Hf Hf O O O Hf Hf O O O O O O O Hf O Hf Hf Hf O O O O O O O Hf O O Hf O O Hf O Hf O O O Hf Hf O Hf O O O O O O O O Hf Hf O In O Ba O O In O Ba O O In O O O O In Ba Ba", "tags": "100111011010110110000010100110101110001000001010011100100010110000110111221221111112122221112211212222122111121212221111221121111111212112222121111111111111111111", "positions_angstrom": [[7.75, 10.048, 12.111], [8.244, 7.063, 5.435], [1.873, 1.411, 7.254], [0.836, 1.042, 16.586], [1.905, 5.527, 12.893], [2.281, 6.392, 10.473], [1.326, 9.439, 7.523], [7.623, 6.275, 11.346], [9.865, 2.575, 9.935], [7.905, 9.722, 8.73], [5.226, 3.26, 13.228], [9.821, 8.393, 6.713], [9.05, 6.436, 11.974], [1.249, 2.316, 13.371], [4.308, 3.884, 6.643], [2.647, 0.618, 11.975], [5.448, 3.549, 10.563], [9.495, 9.501, 9.06], [7.973, 9.884, 5.52], [5.726, 4.216, 5.92], [7.394, 2.097, 5.787], [3.8, 10.243, 7.748], [10.479, 0.24, 12.032], [7.485, 3.846, 7.836], [7.56, 5.945, 9.718], [7.238, 3.66, 6.224], [0.405, 1.994, 7.003], [0.747, 2.329, 10.753], [6.885, 5.091, 12.185], [1.698, 5.361, 7.99], [6.506, 9.274, 11.346], [2.68, 9.256, 8.371], [2.915, 3.966, 10.611], [3.301, 9.652, 11.551], [8.74, 1.742, 10.859], [7.784, 0.582, 7.85], [1.443, 4.853, 6.46], [3.001, 4.612, 5.949], [4.386, 5.531, 12.028], [8.394, 4.509, 5.445], [8.338, 4.94, 8.694], [3.43, 1.327, 7.644], [1.965, 6.646, 8.929], [0.536, 7.417, 8.986], [8.898, 0.719, 12.137], [4.382, 4.26, 8.247], [9.32, 4.09, 9.726], [0.031, 8.687, 8.116], [7.431, 8.528, 7.692], [2.644, 9.508, 10.008], [4.973, 9.744, 11.661], [8.287, 9.345, 15.014], [0.649, 3.451, 6.367], [0.347, 5.81, 5.656], [6.789, 9.723, 9.836], [4.195, 2.248, 6.556], [9.213, 5.822, 5.971], [9.158, 5.789, 7.598], [5.487, 4.267, 12.062], [9.852, 1.128, 6.123], [0.846, 6.382, 16.023], [1.201, 1.43, 12.068], [8.248, 0.815, 6.296], [3.086, 7.684, 8.31], [8.273, 8.459, 6.276], [10.147, 2.132, 8.399], [2.845, 5.311, 11.58], [4.131, 3.415, 9.642], [3.798, 1.894, 9.116], [8.751, 0.4, 15.093], [2.816, 8.485, 12.516], [6.707, 7.686, 11.607], [9.17, 1.042, 22.289], [5.246, 9.879, 22.99], [5.033, 6.679, 20.411], [3.972, 2.736, 24.188], [5.445, 6.199, 22.677], [5.492, 0.953, 18.906], [9.565, 7.848, 21.897], [9.864, 3.15, 18.108], [0.505, 1.115, 18.204], [8.926, 4.859, 19.121], [3.091, 2.321, 19.715], [2.866, 7.762, 23.934], [7.976, 7.388, 18.677], [1.078, 4.412, 22.494], [5.339, 2.666, 22.647], [7.8, 0.999, 23.826], [0.408, 6.408, 22.477], [2.303, 9.659, 21.05], [7.922, 9.505, 20.731], [7.037, 0.776, 20.129], [2.626, 4.415, 23.797], [3.426, 9.717, 24.382], [8.921, 3.892, 21.966], [7.234, 6.773, 21.626], [0.007, 2.61, 22.754], [2.019, 4.123, 20.35], [6.045, 8.148, 23.479], [6.894, 5.987, 24.175], [3.832, 4.319, 22.152], [6.36, 4.385, 22.27], [10.209, 0.07, 15.828], [8.76, 9.52, 23.788], [1.171, 8.357, 23.024], [7.79, 5.674, 17.47], [5.244, 8.268, 18.538], [9.904, 8.064, 15.773], [7.622, 4.05, 20.37], [8.021, 7.621, 23.349], [5.182, 10.115, 15.942], [9.168, 2.669, 24.307], [8.78, 4.06, 16.732], [1.495, 2.745, 24.36], [1.596, 6.17, 24.238], [1.15, 0.753, 22.819], [5.151, 2.495, 16.95], [6.682, 8.009, 20.079], [5.929, 6.081, 16.792], [2.925, 7.316, 18.512], [10.257, 9.849, 22.226], [3.899, 7.789, 22.276], [8.319, 2.336, 19.486], [4.798, 2.963, 18.856], [6.183, 0.056, 24.565], [4.719, 6.246, 18.392], [0.062, 8.244, 17.725], [0.798, 2.518, 20.751], [8.484, 6.699, 15.85], [3.645, 8.571, 20.166], [6.275, 0.788, 17.028], [10.47, 10.208, 20.276], [7.932, 4.313, 23.673], [3.573, 4.658, 18.954], [6.463, 0.938, 22.261], [1.248, 6.072, 20.554], [0.414, 8.144, 14.124], [6.693, 2.752, 24.156], [9.324, 6.045, 23.685], [3.849, 0.94, 22.312], [4.051, 6.027, 24.196], [1.783, 0.694, 19.886], [2.725, 1.135, 23.958], [5.981, 2.683, 20.568], [9.267, 9.206, 18.971], [6.271, 4.687, 18.894], [6.157, 7.735, 14.776], [7.858, 1.373, 15.985], [0.943, 4.286, 18.584], [2.205, 7.138, 14.313], [5.379, 9.496, 20.869], [3.701, 1.903, 14.517], [7.672, 10.386, 18.318], [0.439, 2.585, 16.271], [3.487, 9.263, 16.918], [3.666, 7.703, 15.582], [2.248, 0.405, 16.192], [3.033, 10.033, 18.748], [8.825, 1.257, 13.669], [1.108, 6.387, 18.171], [0.263, 8.101, 11.646], [10.16, 4.247, 14.388]]}, "structure_after_r2SCAN": {"cell_angstrom": [10.5, 10.5, 30.0], "elements": "O O O Si O O O Si Si Si O O O O Si O O O O O O O O O O Si Si O O O Si Si O Si O O Si O O O Si Si Si O Si O O Si O O O O O O O O Si O Si O O Si Si O Si O Si Si O Si O O O Hf O O Hf O O Hf O O O Hf O O Hf Hf Hf O O Hf Hf O O O Hf Hf O O O O O O O Hf O Hf Hf Hf O O O O O O O Hf O O Hf O O Hf O Hf O O O Hf Hf O Hf O O O O O O O O Hf Hf O In O Ba O O In O Ba O O In O O O O In Ba Ba", "tags": "100111011010110110000010100110101110001000001010011100100010110000110111221221111112122221112211212222122111121212221111221121111111212112222121111111111111111111", "positions_angstrom": [[7.724, 10.057, 12.006], [8.244, 7.063, 5.435], [1.873, 1.411, 7.254], [0.572, 1.195, 16.374], [1.894, 5.51, 12.88], [2.294, 6.39, 10.465], [1.326, 9.439, 7.523], [7.594, 6.31, 11.296], [9.851, 2.598, 9.908], [7.905, 9.722, 8.73], [5.278, 3.245, 13.188], [9.821, 8.393, 6.713], [9.032, 6.488, 11.901], [1.086, 2.388, 13.29], [4.308, 3.884, 6.643], [2.574, 0.647, 11.965], [5.465, 3.559, 10.534], [9.495, 9.501, 9.06], [7.973, 9.884, 5.52], [5.726, 4.216, 5.92], [7.394, 2.097, 5.787], [3.8, 10.243, 7.748], [10.404, 0.272, 11.973], [7.485, 3.846, 7.836], [7.53, 5.958, 9.674], [7.238, 3.66, 6.224], [0.405, 1.994, 7.003], [0.735, 2.332, 10.693], [6.899, 5.109, 12.139], [1.698, 5.361, 7.99], [6.455, 9.294, 11.288], [2.68, 9.256, 8.371], [2.922, 3.963, 10.612], [3.258, 9.688, 11.553], [8.692, 1.77, 10.768], [7.784, 0.582, 7.85], [1.443, 4.853, 6.46], [3.001, 4.612, 5.949], [4.392, 5.524, 12.015], [8.394, 4.509, 5.445], [8.338, 4.94, 8.694], [3.43, 1.327, 7.644], [1.965, 6.646, 8.929], [0.536, 7.417, 8.986], [8.83, 0.757, 12.046], [4.382, 4.26, 8.247], [9.334, 4.124, 9.722], [0.031, 8.687, 8.116], [7.431, 8.528, 7.692], [2.613, 9.529, 10.001], [4.934, 9.771, 11.63], [8.034, 9.467, 14.811], [0.649, 3.451, 6.367], [0.347, 5.81, 5.656], [6.734, 9.732, 9.777], [4.195, 2.248, 6.556], [9.213, 5.822, 5.971], [9.158, 5.789, 7.598], [5.506, 4.269, 12.037], [9.852, 1.128, 6.123], [0.551, 6.432, 15.839], [1.125, 1.453, 12.032], [8.248, 0.815, 6.296], [3.086, 7.684, 8.31], [8.273, 8.459, 6.276], [10.147, 2.132, 8.399], [2.844, 5.312, 11.582], [4.133, 3.413, 9.642], [3.798, 1.894, 9.116], [8.515, 0.511, 14.947], [2.785, 8.51, 12.507], [6.657, 7.703, 11.534], [8.794, 1.213, 21.986], [4.87, 10.049, 22.687], [4.683, 6.859, 20.07], [3.596, 2.907, 23.885], [5.07, 6.37, 22.374], [5.185, 1.14, 18.635], [9.202, 8.01, 21.578], [9.56, 3.284, 17.866], [0.256, 1.309, 17.984], [8.621, 5.032, 18.852], [2.793, 2.508, 19.494], [2.49, 7.932, 23.631], [7.616, 7.533, 18.383], [0.702, 4.583, 22.192], [4.964, 2.837, 22.344], [7.424, 1.17, 23.523], [0.032, 6.579, 22.174], [1.928, 9.779, 20.798], [7.584, 9.665, 20.488], [6.732, 0.953, 19.869], [2.25, 4.586, 23.494], [3.051, 9.887, 24.08], [8.561, 4.067, 21.672], [6.859, 6.949, 21.317], [-0.369, 2.781, 22.451], [1.706, 4.266, 20.091], [5.669, 8.318, 23.176], [6.518, 6.157, 23.872], [3.456, 4.49, 21.849], [5.984, 4.555, 21.967], [9.948, 0.163, 15.694], [8.384, 9.691, 23.485], [0.795, 8.527, 22.722], [7.473, 5.802, 17.19], [4.892, 8.451, 18.198], [9.624, 8.177, 15.561], [7.282, 4.244, 20.076], [7.645, 7.791, 23.046], [4.887, 10.307, 15.67], [8.792, 2.84, 24.004], [8.455, 4.176, 16.486], [1.119, 2.916, 24.057], [1.22, 6.341, 23.935], [0.774, 0.924, 22.516], [4.858, 2.685, 16.693], [6.315, 8.196, 19.769], [5.629, 6.193, 16.481], [2.558, 7.502, 18.293], [9.881, 10.02, 21.923], [3.523, 7.96, 21.973], [7.999, 2.51, 19.208], [4.484, 3.15, 18.596], [5.807, 0.227, 24.262], [4.347, 6.438, 18.034], [-0.28, 8.333, 17.496], [0.46, 2.689, 20.471], [8.214, 6.806, 15.573], [3.271, 8.719, 19.896], [5.969, 0.966, 16.776], [10.126, 10.384, 19.987], [7.556, 4.483, 23.37], [3.239, 4.838, 18.644], [6.087, 1.108, 21.958], [0.896, 6.232, 20.261], [0.293, 8.286, 14.016], [6.317, 2.922, 23.853], [8.948, 6.216, 23.382], [3.473, 1.11, 22.009], [3.675, 6.198, 23.893], [1.48, 0.866, 19.685], [2.349, 1.306, 23.655], [5.669, 2.86, 20.286], [8.925, 9.321, 18.731], [5.938, 4.857, 18.601], [5.838, 7.877, 14.571], [7.607, 1.5, 15.795], [0.639, 4.402, 18.321], [1.988, 7.134, 14.323], [5.025, 9.652, 20.573], [3.432, 2.247, 14.466], [7.324, 10.503, 18.08], [0.123, 2.71, 16.015], [3.241, 9.463, 16.719], [3.425, 7.722, 15.607], [1.991, 0.581, 15.965], [2.725, 10.246, 18.526], [8.683, 1.363, 13.532], [0.767, 6.509, 17.999], [0.253, 8.166, 11.575], [9.79, 4.375, 14.186]]}, "run_times": ["melt and quench of 2 cells with the learned potential PET-MAD, 64 runs (162 atoms): 2,210 to 11,181 s each on 4 vCPUs (AMD EPYC, Intel Xeon).", "r²SCAN relaxation, 127 runs (162 atoms): 112 to 1,257 s each on 16 vCPUs (AMD EPYC, Intel Xeon).", "HSE06 single point, 4 runs (162 atoms): 539 to 985 s each on 16 vCPUs (AMD EPYC, Intel Xeon)."]}